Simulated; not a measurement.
{"formula": "Sr2Bi2O2S3", "space_group": "C2/m", "property": "lattice thermal conductivity", "of": {"temperature_K": 300}, "method": {"name": "the phonons' Boltzmann equation with three-phonon, four-phonon and isotope scattering, and wave-like tunnelling between branches, on forces from r²SCAN", "program": "The DFT code, phono3py 4.13 and FourPhonon 1.3, with our own scripts for the force constants", "known_error": "In our test of r²SCAN near 300 K on 44 crystals that are bonded in three dimensions, it lay typically 13% above single crystals' measured values and 50% above polycrystals', and one in ten was off by a factor of 2."}, "notes": ["The crystal is taken as perfectly ordered, and any mixing of its elements on one kind of site, as in a solid solution, would usually lower the conductivity, and greatly if their masses differ widely.", "The conductivity is a mean over directions, for the perfect lattice as it is at 0 K, whether or not that survives to this temperature.", "The force constants were fitted to the forces in 158 randomly displaced supercells, with Born charges found by perturbation theory with r²SCAN.", "The strongest bonds set the cubic forces' share, which says little of a loosely held atom.", "The carriers' medians are weighted by the heat that each mode carries, and that of the free path needn't be the product of the other two. These medians follow whichever modes still carry the heat, so more scattering can raise them.", "The carriers' speed along a direction is only its part that way, and the figures that name no direction are of the mean.", "Branches are counted from the lowest at each wavevector.", "The phonons' mesh has 1,050 wavevectors, and a listed mode's share of the heat is that of all its equivalent wavevectors together. The modes nearest Γ also stand for the longer waves that the mesh misses, so their shares, and those of the lowest frequencies, depend on the mesh.", "Tunnelling between branches is in the conductivity, and is left out of the shares of the heat and of the medians.", "An element's sites are numbered in the order in which the structure lists them.", "Wavevectors q are in the reciprocal axes of the conventional cell.", "The vibrations are calculated without spin–orbit coupling, which can shift them with such heavy atoms.", "The remaining notes are on the crystal's structure and ground state.", "Without spin–orbit coupling, the gap in r²SCAN of a compound of Pb, Bi or Po can be far wider than the real one, as it is in PbTe and Bi₂Te₃.", "With spin–orbit coupling a gap in r²SCAN is usually too narrow, so it needn't be nearer the real one than the gap without."], "values": {"conductivity_W_per_m_K": 1.7, "conductivity_by_axis_W_per_m_K": {"a": 1.2, "b": 2.8, "c": 0.96}, "principal_conductivities_W_per_m_K": [0.96, 1.4, 2.8], "isotopically_pure_conductivity_W_per_m_K": 1.7, "conductivity_in_100_nm_grains_W_per_m_K": 1.5, "conductivity_by_axis_within_one_100_nm_grain_W_per_m_K": {"a": 0.94, "b": 2.5, "c": 0.76}, "frequency_below_which_heat_is_carried_in_100_nm_grains_cm-1": {"50%": 62, "90%": 234}, "percent_of_heat_by_the_lowest_three_branches_in_100_nm_grains": 48, "lattice_thermal_diffusivity_mm2_per_s": 1.1, "isochoric_heat_capacity_MJ_per_m3_K": 1.65, "heat_carriers": {"median_free_path_nm": 6.7, "median_speed_km_per_s": 1.8, "median_lifetime_ps": 4.6, "percent_of_heat_capacity_that_carries_half_the_heat": 2.7}, "heat_carriers_along_the_best_direction": {"median_speed_km_per_s": 1.5, "median_lifetime_ps": 3.2, "percent_of_heat_capacity_that_carries_half_the_heat": 4.1}, "heat_carriers_along_the_worst_direction": {"median_speed_km_per_s": 1.2, "median_lifetime_ps": 8.9, "percent_of_heat_capacity_that_carries_half_the_heat": 0.45}, "frequency_below_which_heat_is_carried_cm-1": {"50%": 48, "90%": 216}, "percent_of_heat_by_frequency_cm-1": {"0 to 50": 52, "50 to 100": 21, "100 to 150": 11, "150 to 200": 4, "200 to 250": 3, "250 to 300": 0, "300 to 350": 3, "over 350": 5}, "percent_of_heat_by_branch": {"1": 18, "2": 20, "3": 18, "4": 6, "5": 3, "6": 3, "7 to 27": 32}, "modes_that_carry_the_most_heat": [{"branch": 3, "at": "q = (1/5, 0, −1/7)", "equivalent_wavevectors": 2, "frequency_cm-1": 19, "speed_km_per_s": 3.3, "lifetime_ps": 47, "percent_of_heat": 2.3}, {"branch": 2, "at": "q = (1/5, 0, 0)", "equivalent_wavevectors": 2, "frequency_cm-1": 13, "speed_km_per_s": 2.1, "lifetime_ps": 99, "percent_of_heat": 2.1}, {"branch": 3, "at": "q = (0, 1/15, 0)", "equivalent_wavevectors": 2, "frequency_cm-1": 23, "speed_km_per_s": 4.1, "lifetime_ps": 20, "percent_of_heat": 1.6}, {"branch": 2, "at": "q = (1/5, 1/15, 0)", "equivalent_wavevectors": 4, "frequency_cm-1": 18, "speed_km_per_s": 2.2, "lifetime_ps": 41, "percent_of_heat": 1.6}, {"branch": 3, "at": "q = (0, 0, 1/7)", "equivalent_wavevectors": 2, "frequency_cm-1": 23, "speed_km_per_s": 3.8, "lifetime_ps": 23, "percent_of_heat": 1.6}, {"branch": 1, "at": "q = (1/5, 1/15, 0)", "equivalent_wavevectors": 4, "frequency_cm-1": 15, "speed_km_per_s": 1.9, "lifetime_ps": 49, "percent_of_heat": 1.4}, {"branch": 1, "at": "q = (1/5, 1/15, −1/7)", "equivalent_wavevectors": 4, "frequency_cm-1": 16, "speed_km_per_s": 2.1, "lifetime_ps": 36, "percent_of_heat": 1.3}, {"branch": 3, "at": "q = (1/5, 0, 0)", "equivalent_wavevectors": 2, "frequency_cm-1": 25, "speed_km_per_s": 4.1, "lifetime_ps": 16, "percent_of_heat": 1.2}], "heat_capacity_weighted_anharmonic_linewidth_percent_of_frequency": 3.9, "cubic_forces_at_classical_thermal_displacements_percent_of_harmonic": 19, "four_phonon_percent_of_heat_carrying_phonons_scattering": 13, "tunnelling_percent_of_conductivity": 15}, "structure": {"cell": {"a": 13.143, "b": 3.981, "c": 9.514, "beta": 124.19}, "sites": [["Sr", "4i", 0.0981, 0, 0.3913], ["Bi", "4i", 0.3079, 0, 0.8642], ["O", "4i", 0.313, 0, 0.6509], ["S", "2a", 0, 0, 0], ["S", "4i", 0.3705, 0, 0.2865]], "relaxed_in": "r²SCAN", "starting_structure": "a calculated one, made by putting other elements into a structure from the Materials Project or the Crystallography Open Database and relaxing it with the learned potential PET-OMat"}, "ground_state": {"method": "r²SCAN", "program": "dft", "energy_above_hull_meV_per_atom": 0, "magnetic_order": "none"}, "notes_on_the_results": {"notes": ["The direction of the lowest principal value lies 5° from c.", "The conductivity would be 15% higher without four-phonon scattering, and 2% lower in the relaxation-time approximation.", "Our own correction for the longest sound waves, which phono3py's mesh samples poorly, gives 8% of the conductivity.", "The grains' walls are taken to scatter every phonon. The conductivity in grains includes 0.27 W/(m K) of tunnelling, which was calculated again with the walls' scattering added to the modes' widths. The values by axis within one grain include tunnelling.", "Tunnelling isn't calculated again for the mean values without four-phonon scattering and with one isotope of each element, but is held at 0.27 W/(m K).", "By the fitted force constants, the lowest optical mode at Γ is 51 cm⁻¹, moving the atoms mostly along b, with 89% of its kinetic energy on Bi; and the lowest mode of the waves that double the cell, at the zone-boundary point q = (1, 0, 0), is 28 cm⁻¹, with 64% of its kinetic energy on Bi and 32% on S (22% on S2). Under 40 cm⁻¹ the fit can be off by tens of cm⁻¹, and can hide a weak instability. A mode can be low because its atoms are heavy, so these shares needn't show which atom is held most loosely.", "A separate calculation of its harmonic spectrum, by frozen waves, found no imaginary mode at its own wavevectors."]}, "run_times": {"this_property": ["Drawing of randomly displaced supercells: 1 s on 4 vCPUs (Intel Xeon).", "r²SCAN single point, 90 runs: from 7 s (45 atoms, 6 k-points) to 21 s (45 atoms, 18 k-points) on 16 vCPUs (AMD EPYC), summing to 17 min.", "r²SCAN single point, 72 runs: from 14 s (27 atoms, 2×2×2 k-mesh) to 31 s (36 atoms, 2×2×2 k-mesh) on 4 vCPUs (AMD EPYC), summing to 27 min.", "r²SCAN DFPT permittivity and Born charges with their ground state (9 atoms, 81 k-points, further k-points of its own for the field's response): 38 s on 16 vCPUs (AMD EPYC).", "phono3py and FourPhonon, phonon Boltzmann transport with three-phonon scattering and randomly sampled four-phonon processes, after a fit of force constants to given forces (9 atoms, 1,050 three-phonon q-points): 4.6 min on 16 vCPUs (Intel Xeon).", "Together these used 7.7 vCPU-hours."]}}